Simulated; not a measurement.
{"formula": "Cu6GeWS8", "space_group": "P6_3mc", "property": "shifts of the vibrations at Γ with pressure", "method": {"name": "harmonic modes at Γ, from force constants by perturbation theory in r²SCAN, in cells with 2% less and more volume, with the shape and atoms relaxed", "program": "The DFT code, with our own scripts for the modes and their slopes", "known_error": "In our tests on 14 insulators without moments, half of 62 measured slopes, all under 10 cm⁻¹ per GPa, were met within 0.4, and nine in ten within 1.1."}, "notes": ["A Grüneisen parameter is −d ln ν/d ln V, and a slope is that times the frequency over the bulk modulus, both at zero pressure and 0 K.", "Under 50 cm⁻¹ neither a Grüneisen parameter nor a slope counts as a value, since a small error in the forces can change them much.", "In our tests, two codes' Grüneisen parameters differed by up to 0.15 for lines above 170 cm⁻¹, and mostly by up to 0.4 for those from 90 to 150, and none under 90 was compared. For a line near 90 cm⁻¹ that pressure softens fast, they were −5.9 and −4.4.", "Polar modes are taken at their transverse frequencies.", "The values leave out spin–orbit coupling.", "The remaining notes are on the crystal's structure and ground state.", "r²SCAN puts Cu's and Ag's filled d levels too high, so such a compound's gap is typically 0.6 to 1.1 eV too narrow, and can close."], "structure": {"cell": {"a": 7.516, "c": 12.354}, "sites": [["Cu", "6c", 0.1615, 0.8385, 0], ["Cu", "6c", 0.4968, 0.5032, 0.2487], ["Ge", "2a", 0, 0, 0.2471], ["W", "2b", "1/3", "2/3", 0.8762], ["S", "2a", 0, 0, 0.429], ["S", "2b", "1/3", "2/3", 0.6938], ["S", "6c", 0.164, 0.836, 0.1851], ["S", "6c", 0.4969, 0.5031, 0.9363]], "relaxed_in": "r²SCAN", "starting_structure": "a measured one from the Crystallography Open Database"}, "values": {"highest_mode_slope_cm-1_per_GPa": 0.0, "highest_mode_gruneisen_parameter": 0.0, "least_gruneisen_parameter_of_modes_from_50_cm-1": -0.9, "modes": [{"frequency_cm-1": 40, "symmetry": "E2", "allowed_in": "Raman", "gruneisen_parameter": null, "slope_cm-1_per_GPa": null, "kinetic_energy_and_motion": "Cu 47%, S 25%, W 23%"}, {"frequency_cm-1": 58, "symmetry": "E2", "allowed_in": "Raman", "gruneisen_parameter": -0.6, "slope_cm-1_per_GPa": -0.5, "kinetic_energy_and_motion": "Cu 72%, S 25%"}, {"frequency_cm-1": 58, "symmetry": "B2", "allowed_in": "neither Raman nor infrared", "gruneisen_parameter": -0.9, "slope_cm-1_per_GPa": -0.8, "kinetic_energy_and_motion": "Cu 78%, S 22%"}, {"frequency_cm-1": 71, "symmetry": "E1", "allowed_in": "Raman and infrared", "gruneisen_parameter": -0.5, "slope_cm-1_per_GPa": -0.5, "kinetic_energy_and_motion": "Cu 71%, S 20%"}, {"frequency_cm-1": 72, "symmetry": "B1", "allowed_in": "neither Raman nor infrared", "gruneisen_parameter": 0.5, "slope_cm-1_per_GPa": 0.6, "kinetic_energy_and_motion": "Cu 41%, W 37%, S 19%"}, {"frequency_cm-1": 75, "symmetry": "A2", "allowed_in": "neither Raman nor infrared", "gruneisen_parameter": -0.2, "slope_cm-1_per_GPa": -0.3, "kinetic_energy_and_motion": "Cu 83%, S 17%"}, {"frequency_cm-1": 78, "symmetry": "E1", "allowed_in": "Raman and infrared", "gruneisen_parameter": -0.3, "slope_cm-1_per_GPa": -0.4, "kinetic_energy_and_motion": "Cu 63%, S 18%"}, {"frequency_cm-1": 80, "symmetry": "A2", "allowed_in": "neither Raman nor infrared", "gruneisen_parameter": 0.1, "slope_cm-1_per_GPa": 0.1, "kinetic_energy_and_motion": "Cu 84%, S 16%"}, {"frequency_cm-1": 84, "symmetry": "E2", "allowed_in": "Raman", "gruneisen_parameter": -0.2, "slope_cm-1_per_GPa": -0.2, "kinetic_energy_and_motion": "Cu 42%, Ge 29%, S 21%"}, {"frequency_cm-1": 88, "symmetry": "B2", "allowed_in": "neither Raman nor infrared", "gruneisen_parameter": 0.1, "slope_cm-1_per_GPa": 0.1, "kinetic_energy_and_motion": "Cu 87%"}, {"frequency_cm-1": 91, "symmetry": "E2", "allowed_in": "Raman", "gruneisen_parameter": 0.0, "slope_cm-1_per_GPa": 0.0, "kinetic_energy_and_motion": "Cu 85%"}, {"frequency_cm-1": 98, "symmetry": "E1", "allowed_in": "Raman and infrared", "gruneisen_parameter": 0.5, "slope_cm-1_per_GPa": 0.8, "kinetic_energy_and_motion": "Cu 77%, S 16%"}, {"frequency_cm-1": 99, "symmetry": "A1", "allowed_in": "Raman and infrared", "gruneisen_parameter": 0.4, "slope_cm-1_per_GPa": 0.5, "kinetic_energy_and_motion": "Cu 41%, Ge 22%, S 19%"}, {"frequency_cm-1": 120, "symmetry": "E1", "allowed_in": "Raman and infrared", "gruneisen_parameter": 1.0, "slope_cm-1_per_GPa": 1.8, "kinetic_energy_and_motion": "Cu 68%, S 18%"}, {"frequency_cm-1": 121, "symmetry": "E2", "allowed_in": "Raman", "gruneisen_parameter": 1.2, "slope_cm-1_per_GPa": 2.3, "kinetic_energy_and_motion": "Cu 82%"}, {"frequency_cm-1": 122, "symmetry": "B1", "allowed_in": "neither Raman nor infrared", "gruneisen_parameter": 0.7, "slope_cm-1_per_GPa": 1.3, "kinetic_energy_and_motion": "Cu 66%, Ge 22%"}, {"frequency_cm-1": 125, "symmetry": "E2", "allowed_in": "Raman", "gruneisen_parameter": 1.1, "slope_cm-1_per_GPa": 2.1, "kinetic_energy_and_motion": "Cu 86%"}, {"frequency_cm-1": 128, "symmetry": "E1", "allowed_in": "Raman and infrared", "gruneisen_parameter": 1.2, "slope_cm-1_per_GPa": 2.3, "kinetic_energy_and_motion": "Cu 89%"}, {"frequency_cm-1": 129, "symmetry": "A1", "allowed_in": "Raman and infrared", "gruneisen_parameter": 1.0, "slope_cm-1_per_GPa": 1.9, "kinetic_energy_and_motion": "Cu 85%"}, {"frequency_cm-1": 129, "symmetry": "B1", "allowed_in": "neither Raman nor infrared", "gruneisen_parameter": 1.6, "slope_cm-1_per_GPa": 3.0, "kinetic_energy_and_motion": "Cu 86%"}, {"frequency_cm-1": 141, "symmetry": "B1", "allowed_in": "neither Raman nor infrared", "gruneisen_parameter": 0.8, "slope_cm-1_per_GPa": 1.7, "kinetic_energy_and_motion": "Cu 37%, W 27%, Ge 21%"}, {"frequency_cm-1": 151, "symmetry": "E2", "allowed_in": "Raman", "gruneisen_parameter": 1.1, "slope_cm-1_per_GPa": 2.6, "kinetic_energy_and_motion": "Cu 41%, W 30%, S 17%"}, {"frequency_cm-1": 155, "symmetry": "A1", "allowed_in": "Raman and infrared", "gruneisen_parameter": 1.1, "slope_cm-1_per_GPa": 2.7, "kinetic_energy_and_motion": "Cu 49%, W 25%"}, {"frequency_cm-1": 155, "symmetry": "E1", "allowed_in": "Raman and infrared", "gruneisen_parameter": 1.2, "slope_cm-1_per_GPa": 2.7, "kinetic_energy_and_motion": "Cu 48%, W 37%, S 15%"}, {"frequency_cm-1": 165, "symmetry": "B1", "allowed_in": "neither Raman nor infrared", "gruneisen_parameter": 1.7, "slope_cm-1_per_GPa": 4.2, "kinetic_energy_and_motion": "Cu 80%"}, {"frequency_cm-1": 166, "symmetry": "E1", "allowed_in": "Raman and infrared", "gruneisen_parameter": 2.1, "slope_cm-1_per_GPa": 5.3, "kinetic_energy_and_motion": "Cu 65%, Ge 21%"}, {"frequency_cm-1": 169, "symmetry": "A1", "allowed_in": "Raman and infrared", "gruneisen_parameter": 1.8, "slope_cm-1_per_GPa": 4.7, "kinetic_energy_and_motion": "Cu 99%"}, {"frequency_cm-1": 176, "symmetry": "E2", "allowed_in": "Raman", "gruneisen_parameter": 2.02, "slope_cm-1_per_GPa": 5.4, "kinetic_energy_and_motion": "Cu 66%, Ge 17%"}, {"frequency_cm-1": 184, "symmetry": "B1", "allowed_in": "neither Raman nor infrared", "gruneisen_parameter": 1.79, "slope_cm-1_per_GPa": 5.0, "kinetic_energy_and_motion": "Cu 66%, Ge 22%"}, {"frequency_cm-1": 185, "symmetry": "A1", "allowed_in": "Raman and infrared", "gruneisen_parameter": 1.91, "slope_cm-1_per_GPa": 5.3, "kinetic_energy_and_motion": "Cu 62%, Ge 26%"}, {"frequency_cm-1": 239, "symmetry": "E2", "allowed_in": "Raman", "gruneisen_parameter": 1.77, "slope_cm-1_per_GPa": 6.4, "kinetic_energy_and_motion": "S 79%, Cu 20%"}, {"frequency_cm-1": 240, "symmetry": "E1", "allowed_in": "Raman and infrared", "gruneisen_parameter": 1.74, "slope_cm-1_per_GPa": 6.3, "kinetic_energy_and_motion": "S 82%, Cu 18%"}, {"frequency_cm-1": 241, "symmetry": "B2", "allowed_in": "neither Raman nor infrared", "gruneisen_parameter": 1.76, "slope_cm-1_per_GPa": 6.4, "kinetic_energy_and_motion": "S 82%, Cu 18%"}, {"frequency_cm-1": 241, "symmetry": "A2", "allowed_in": "neither Raman nor infrared", "gruneisen_parameter": 1.73, "slope_cm-1_per_GPa": 6.3, "kinetic_energy_and_motion": "S 84%, Cu 16%"}, {"frequency_cm-1": 257, "symmetry": "E2", "allowed_in": "Raman", "gruneisen_parameter": 1.38, "slope_cm-1_per_GPa": 5.3, "kinetic_energy_and_motion": "S 82%, Cu 18%"}, {"frequency_cm-1": 258, "symmetry": "E1", "allowed_in": "Raman and infrared", "gruneisen_parameter": 1.4, "slope_cm-1_per_GPa": 5.4, "kinetic_energy_and_motion": "S 81%, Cu 18%"}, {"frequency_cm-1": 260, "symmetry": "E1", "allowed_in": "Raman and infrared", "gruneisen_parameter": 1.32, "slope_cm-1_per_GPa": 5.2, "kinetic_energy_and_motion": "S 82%, Cu 17%"}, {"frequency_cm-1": 262, "symmetry": "A1", "allowed_in": "Raman and infrared", "gruneisen_parameter": 1.31, "slope_cm-1_per_GPa": 5.2, "kinetic_energy_and_motion": "S 82%"}, {"frequency_cm-1": 262, "symmetry": "E2", "allowed_in": "Raman", "gruneisen_parameter": 1.26, "slope_cm-1_per_GPa": 5.0, "kinetic_energy_and_motion": "S 83%, Cu 15%"}, {"frequency_cm-1": 264, "symmetry": "B1", "allowed_in": "neither Raman nor infrared", "gruneisen_parameter": 1.23, "slope_cm-1_per_GPa": 4.9, "kinetic_energy_and_motion": "S 90%"}, {"frequency_cm-1": 273, "symmetry": "A2", "allowed_in": "neither Raman nor infrared", "gruneisen_parameter": 2.21, "slope_cm-1_per_GPa": 9.1, "kinetic_energy_and_motion": "S 83%, Cu 17%"}, {"frequency_cm-1": 274, "symmetry": "B2", "allowed_in": "neither Raman nor infrared", "gruneisen_parameter": 2.19, "slope_cm-1_per_GPa": 9.1, "kinetic_energy_and_motion": "S 84%, Cu 16%"}, {"frequency_cm-1": 281, "symmetry": "E1", "allowed_in": "Raman and infrared", "gruneisen_parameter": 1.93, "slope_cm-1_per_GPa": 8.2, "kinetic_energy_and_motion": "S 91%"}, {"frequency_cm-1": 283, "symmetry": "E2", "allowed_in": "Raman", "gruneisen_parameter": 2.21, "slope_cm-1_per_GPa": 9.5, "kinetic_energy_and_motion": "S 81%, Cu 18%"}, {"frequency_cm-1": 295, "symmetry": "A1", "allowed_in": "Raman and infrared", "gruneisen_parameter": 1.74, "slope_cm-1_per_GPa": 7.8, "kinetic_energy_and_motion": "S 90%"}, {"frequency_cm-1": 296, "symmetry": "E2", "allowed_in": "Raman", "gruneisen_parameter": 1.5, "slope_cm-1_per_GPa": 6.7, "kinetic_energy_and_motion": "S 96%"}, {"frequency_cm-1": 298, "symmetry": "B1", "allowed_in": "neither Raman nor infrared", "gruneisen_parameter": 1.86, "slope_cm-1_per_GPa": 8.4, "kinetic_energy_and_motion": "S 88%"}, {"frequency_cm-1": 298, "symmetry": "E1", "allowed_in": "Raman and infrared", "gruneisen_parameter": 1.48, "slope_cm-1_per_GPa": 6.7, "kinetic_energy_and_motion": "S 96%"}, {"frequency_cm-1": 309, "symmetry": "E2", "allowed_in": "Raman", "gruneisen_parameter": 1.52, "slope_cm-1_per_GPa": 7.1, "kinetic_energy_and_motion": "S 96%"}, {"frequency_cm-1": 310, "symmetry": "E1", "allowed_in": "Raman and infrared", "gruneisen_parameter": 1.68, "slope_cm-1_per_GPa": 7.8, "kinetic_energy_and_motion": "S 85%"}, {"frequency_cm-1": 336, "symmetry": "A1", "allowed_in": "Raman and infrared", "gruneisen_parameter": 1.53, "slope_cm-1_per_GPa": 7.8, "kinetic_energy_and_motion": "S 99%; stretches Ge–S"}, {"frequency_cm-1": 338, "symmetry": "B1", "allowed_in": "neither Raman nor infrared", "gruneisen_parameter": 1.59, "slope_cm-1_per_GPa": 8.1, "kinetic_energy_and_motion": "S 99%; stretches Ge–S"}, {"frequency_cm-1": 345, "symmetry": "E1", "allowed_in": "Raman and infrared", "gruneisen_parameter": 1.59, "slope_cm-1_per_GPa": 8.2, "kinetic_energy_and_motion": "S 70%, Ge 30%; stretches Ge–S"}, {"frequency_cm-1": 346, "symmetry": "E2", "allowed_in": "Raman", "gruneisen_parameter": 1.55, "slope_cm-1_per_GPa": 8.1, "kinetic_energy_and_motion": "S 68%, Ge 32%; stretches Ge–S"}, {"frequency_cm-1": 377, "symmetry": "A1", "allowed_in": "Raman and infrared", "gruneisen_parameter": 1.52, "slope_cm-1_per_GPa": 8.6, "kinetic_energy_and_motion": "S 75%, Ge 24%; stretches Ge–S"}, {"frequency_cm-1": 379, "symmetry": "B1", "allowed_in": "neither Raman nor infrared", "gruneisen_parameter": 1.35, "slope_cm-1_per_GPa": 7.7, "kinetic_energy_and_motion": "S 70%, Ge 29%; stretches Ge–S"}, {"frequency_cm-1": 427, "symmetry": "E1", "allowed_in": "Raman and infrared", "gruneisen_parameter": 0.05, "slope_cm-1_per_GPa": 0.3, "kinetic_energy_and_motion": "S 81%, W 17%; stretches W–S"}, {"frequency_cm-1": 427, "symmetry": "E2", "allowed_in": "Raman", "gruneisen_parameter": 0.05, "slope_cm-1_per_GPa": 0.3, "kinetic_energy_and_motion": "S 81%, W 17%; stretches W–S"}, {"frequency_cm-1": 428, "symmetry": "A1", "allowed_in": "Raman and infrared", "gruneisen_parameter": 0.09, "slope_cm-1_per_GPa": 0.6, "kinetic_energy_and_motion": "S 81%, W 17%; stretches W–S"}, {"frequency_cm-1": 432, "symmetry": "B1", "allowed_in": "neither Raman nor infrared", "gruneisen_parameter": 0.12, "slope_cm-1_per_GPa": 0.8, "kinetic_energy_and_motion": "S 81%, W 17%; stretches W–S"}, {"frequency_cm-1": 440, "symmetry": "B1", "allowed_in": "neither Raman nor infrared", "gruneisen_parameter": -0.02, "slope_cm-1_per_GPa": -0.1, "kinetic_energy_and_motion": "S 99%; stretches W–S"}, {"frequency_cm-1": 441, "symmetry": "A1", "allowed_in": "Raman and infrared", "gruneisen_parameter": 0.0, "slope_cm-1_per_GPa": 0.0, "kinetic_energy_and_motion": "S 99%; stretches W–S"}], "bulk_modulus_GPa": 66, "percent_change_of_axes_for_1_percent_of_volume": {"a": 0.35, "c": 0.3}}, "ground_state": {"method": "r²SCAN", "program": "dft", "energy_above_hull_meV_per_atom": 0, "magnetic_order": "none"}, "notes_on_the_results": {"notes": ["A separate calculation of its harmonic spectrum, by frozen waves, found no imaginary mode at its own wavevectors."]}, "run_times": {"this_property": ["r²SCAN relaxation in a fixed cell, 5 runs (32 atoms, 75 k-points): from 27 s (1 step) to 62 s (5 steps) on 16 vCPUs (AMD EPYC), summing to 4.0 min.", "r²SCAN DFPT Γ-point phonons with their ground state, 4 runs (32 atoms): from 5.9 min (48 k-points) to 17 min (196 k-points) on 16 vCPUs (Intel Xeon), summing to 54 min.", "Together these used 15 vCPU-hours."]}}